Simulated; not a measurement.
{"formula": "BaNi4As2", "space_group": "Cmmm", "property": "magnetic ground state among collinear orders", "method": {"name": "r²SCAN", "program": "dft", "known_error": "On metals of V to Ni other than oxides and halides in our tests, it told rightly whether a magnet has a net moment or is an antiferromagnet in 82 of 96, made strong magnets' net moments 14% too large on average, and gave moments to 13 of 22 that have no magnetic order. Its competing phases and elements may have used any of our builds. Put on one zero, their energies agreed within 0.13 meV per atom in nine of ten, but about one magnetic run in fifty ended in another state."}, "notes": ["The moments are spins alone, and a site's is that within a sphere whose radius is about 0.4 of its atom's shortest bond.", "A label such as Ni1 counts that element's sites, in the structure's order.", "Plain r²SCAN's moments in the antiferromagnetic metals that we tested were about right where the measured ones are large, but 1 to 2 μB too high where those are about 2 μB or less. Plain r²SCAN also gives moments, small or large, to many metals that have no magnetic order."], "caution": "Some of these results are doubtful; see the notes after them.", "values": {"magnetic_order": "antiferromagnetic", "kind_of_order_is_decided_in_this_method": false, "net_moment_μB_per_formula_unit": 0.0, "site_moments_μB": {"Ni1": [0.37, -0.37], "Ni2": [0.3, -0.3]}, "list_of_orders": [{"order": "parallel spins", "energy_meV_per_magnetic_atom": 0}, {"order": "spins opposed in none of the Ni1–Ni2 pairs at 2.48 Å and all of the Ni2–Ni2 pairs at 6.32 Å", "energy_meV_per_magnetic_atom": 0.1}, {"order": "the ground state's order (spins opposed in all of the Ni1–Ni2 pairs at 2.48 Å and all of the Ni2–Ni2 pairs at 6.32 Å)", "energy_meV_per_magnetic_atom": 0.2}]}, "structure": {"cell": {"a": 3.881, "b": 15.963, "c": 3.864}, "sites": [["Ba", "2a", 0, 0, 0], ["Ni", "4i", 0, 0.2988, 0], ["Ni", "4j", 0, 0.2008, 0.5], ["As", "4j", 0, 0.3768, 0.5]], "relaxed_in": "r²SCAN", "starting_structure": "a calculated one from the Alexandria database"}, "ground_state": {"method": "r²SCAN", "program": "dft", "energy_above_hull_meV_per_atom": 67}, "notes_on_the_results": {"notes": ["By their coarse meshes of k-points, the list's energies can be several meV off.", "Another structure of this formula, one from Alexandria in space group R-3m, lies 9 meV per atom below the crystal.", "The magnetic order is undecided, since the lowest states are too close to rank with confidence. One of them has a net moment of 1.1 μB per formula unit, and the values are for another. Spins are opposed in all of the Ni1–Ni2 pairs at 2.49 Å and in all of the Ni1–Ni1 pairs at 2.49 Å. The spins form alternating (010) layers, 1.6 to 6.4 Å apart. DFT often gives a metal weak moments that the real one lacks, so this one's may not be real.", "This is the lowest state found from 27 collinear starts. The list's distances and energies, per Ni, are from rougher runs with fewer k-points, on the structure relaxed from parallel spins. With the two compared states relaxed and with the full k-points, this state lies 0.9 meV per Ni below parallel spins. The list leaves out further states, from +1.4 up."]}}